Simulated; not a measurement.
{"formula": "CaScF5", "space_group": "Immm", "property": "dielectric response", "method": {"name": "r²SCAN perturbation theory, at 0 K", "program": "dft"}, "notes": ["The indices and the reflectance, at normal incidence, hold well below the gap and above the vibrations, and the polarisability is by Clausius and Mossotti's relation. A single permittivity is a mean over directions, and the single index and the reflectance follow from the mean electronic permittivity. The principal indices are listed lowest first, and the birefringence is their spread.", "Tensors have x along a and y in the plane of a and b, and a Born tensor is that of the atom at its site's listed position, with a row for each direction of the field. An element's sites are numbered in the structure's order.", "The listed frequencies are harmonic, at Γ and transverse, with each degenerate set given once. Stability away from Γ wasn't calculated.", "The remaining notes are on the crystal's structure and ground state.", "The gap of a halide in r²SCAN is typically 25 to 35% too narrow, by our tests."], "caution": "Some of these results are doubtful; see the notes after them.", "values": {"static_permittivity": null, "electronic_permittivity": 2.08, "ionic_permittivity": null, "refractive_index": 1.44, "principal_refractive_indices": [1.423, 1.44, 1.459], "birefringence": 0.035, "reflectance_below_the_gap": 0.033, "electronic_polarisability_Å3_per_formula_unit": 7.03, "static_permittivity_tensor": null, "electronic_permittivity_tensor": [[2.07, 0, 0], [0, 2.03, 0], [0, 0, 2.13]], "born_charges_e": [{"site": "Ca", "mean": 2.45, "tensor": [[2.43, 0, 0], [0, 2.21, 0], [0, 0, 2.71]]}, {"site": "Sc", "mean": 3.62, "tensor": [[3.74, 0, 0], [0, 3.42, 0], [0, 0, 3.69]]}, {"site": "F1", "mean": -1.26, "tensor": [[-2.46, 0, 0], [0, -0.73, 0], [0, 0, -0.6]]}, {"site": "F2", "mean": -1.18, "tensor": [[-1.14, 0, 0], [0, -1.74, 0], [0, 0, -0.68]]}, {"site": "F3", "mean": -1.22, "tensor": [[-0.72, 0, 0], [0, -0.71, 0], [0, 0, -2.22]]}], "infrared_active_frequencies_cm-1": [32, 110, 111, 152, 168, 216, 234, 273, 348, 422, 491, 551], "permittivity_that_each_adds": null, "other_optical_frequencies_cm-1": [43, 147, 218, 231, 433, 547], "highest_polar_longitudinal_frequency_cm-1": 669}, "structure": {"cell": {"a": 3.984, "b": 6.712, "c": 8.342}, "sites": [["Ca", "2a", 0, 0, 0], ["Sc", "2c", 0.5, 0.5, 0], ["F", "2d", 0.5, 0, 0.5], ["F", "4h", 0, 0.3028, 0.5], ["F", "4i", 0, 0, 0.2619]], "relaxed_in": "r²SCAN", "starting_structure": "a calculated one from the Alexandria database"}, "ground_state": {"method": "r²SCAN", "program": "dft", "energy_above_hull_meV_per_atom": 56, "magnetic_order": "none"}, "notes_on_the_results": {"notes": ["The static permittivity is too unsure to count as a result. It rests on a polar vibration so soft, at 32 cm⁻¹, that a small error in the forces would change it by more than a fifth. As calculated, the static permittivity would be 8.73 along a, 54.6 along b and 5.52 along c, with a mean of 23.0. The polar vibrations' mean frequency, weighted by what each adds and taken over inverse squares, is only roughly 37 cm⁻¹.", "The lowest optical vibration's kinetic energy is 75% F and 25% Ca, and the highest one's 78% F and 22% Sc.", "The structure's symmetry forbids piezoelectricity."], "on_the_method": {"known_error": "In our tests against measurements, in r²SCAN, electronic permittivities under 5, in transition metals' compounds, were typically 10% off (4 crystals)."}}, "run_times": {"this_property": ["r²SCAN DFPT Γ-point phonons, permittivity and Born charges with their ground state (7 atoms, 96 k-points, further k-points of its own for the field's response): 25 s on 16 vCPUs (Intel Xeon)."]}}